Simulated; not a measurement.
{"material": "amorphous Si₈₆P₁₄ oxide", "family": "silicate glasses and oxynitrides", "design": {"base": "Si", "second": "P", "second_percent": 14, "third": null, "third_percent": 0, "fourth": null, "fourth_percent": 0, "nitrogen": 0}, "nominal_atomic_percent": {"O": 67.43, "P": 4.56, "Si": 28.01}, "method": "One cell of this glass, which learned potentials quenched from the melt and DFT then relaxed. One cell's values scatter about the glass's. Springs kept the hot anions from pairing. So fast a quench leaves more disorder than a real glass has, and the composition may really crystallise or unmix. VASP then calculated the cells in r²SCAN+rVV10 at one k-point, without spin. A cell counts as relaxed if no force is over 0.15 eV/Å. A learned potential proposes how the ions follow a strain or a field, and directions in which it slides are pinned. That can leave one cell's modulus a fifth too high. The moduli are Voigt's averages, an upper bound. Neighbours are counted within 1.32 times the cation's usual distance to its three nearest anions, and their means are over the cations. The mean bond length averages each kind of bond's median. The formation energy is from the elements' crystals and molecules, whose runs had their own cutoff and k-meshes, with no correction. The electrons' responses are plain r²SCAN's. The spectrum is of independent electrons on a finer mesh, with the empty bands raised by HSE06's shift. Tauc's line is fitted where α is 30,000 to 200,000 per cm, and no gap is given where it ends well below the cells' lowest transitions. The index is at 633 nm, from ε∞ in a finite field, with that spectrum's dispersion.", "check_against_measurements": {"summary": "Against measurements on dense films and bulk glasses of oxides and oxynitrides, this method's mean error, and its root-mean-square error in a change, were: density 1% low and 5% (45 cases); Young's modulus 18% low and 21% (29 cases); index 1% high and 3% (34 cases); dielectric constant κ 3% low and 37% (76 cases); Tauc gap 13% low and 23% (31 cases, and 1 with no value). Over amorphous materials of all sorts, they were 1% high and 2% for 50 bond lengths, and 1% high and 13% for 53 coordination numbers. No formation energy or thermal conductivity was compared.", "properties": {"density": {"bar": "met", "least_change_taken_as_resolved": "12%"}, "Young's modulus": {"bar": "missed, with an error in a change of 21% (23% among films), against a bar of 11% and 64% for predicting no change", "least_change_taken_as_resolved": "26%"}, "refractive index": {"bar": "missed, with an error in a change of 4.1% among films, against a bar of 3.5% and 19% for predicting no change", "least_change_taken_as_resolved": "7%"}, "dielectric constant κ": {"bar": "missed, with an error in a change of 37% (45% among films), against a bar of 15% and 90% for predicting no change", "least_change_taken_as_resolved": "45%"}, "Tauc gap": {"bar": "missed, with an error in a change of 23%, against a bar of 9% and 39% for predicting no change", "least_change_taken_as_resolved": "26%"}, "mean bond length": {"bar": "missed, with an error in a change of 2.7% among films, against a bar of 2% and 22% for predicting no change", "least_change_taken_as_resolved": "4%"}, "mean coordination number": {"bar": "missed, with an error in a change of 13% (15% among films), against a bar of 10% and 69% for predicting no change", "least_change_taken_as_resolved": "17%"}}}, "atoms_in_the_cell": {"O": 66, "P": 4, "Si": 28}, "density_g_per_cm3": 2.15, "youngs_modulus_gpa": 59.045, "mean_coordination": 4.031, "mean_bond_length_angstrom": 1.612, "formation_energy_ev_per_atom": -2.865, "bulk_modulus_gpa": 39.413, "shear_modulus_gpa": 23.612, "failures": [], "structure_from_the_learned_potential": {"cubic_cell_side_angstrom": 11.481, "positions_angstrom": {"O": [[4.854, 10.335, 5.527], [1.961, 3.246, 11.204], [6.314, 11.396, 9.858], [9.879, 8.911, 10.497], [11.023, 11.001, 9.254], [7.984, 8.439, 0.695], [7.489, 2.305, 8.686], [8.674, 10.101, 2.699], [6.991, 8.928, 9.739], [10.252, 2.094, 4.933], [1.743, 11.141, 0.946], [4.412, 5.977, 7.486], [1.504, 1.078, 3.049], [2.796, 7.295, 0.375], [10.764, 9.496, 4.064], [7.677, 10.745, 7.845], [7.17, 6.561, 10.75], [5.255, 9.817, 7.943], [7.694, 9.977, 5.188], [4.401, 4.257, 11.449], [10.416, 8.756, 1.64], [4.028, 3.798, 8.85], [9.454, 0.012, 6.234], [11.104, 6.759, 4.623], [3.453, 9.741, 10.963], [10.834, 6.241, 7.146], [3.713, 7.103, 2.773], [1.967, 5.468, 4.648], [5.579, 1.379, 7.682], [8.998, 4.969, 9.834], [9.993, 4.475, 5.386], [5.867, 3.833, 6.861], [0.105, 1.768, 0.897], [4.025, 0.667, 3.682], [3.565, 8.371, 7.026], [10.84, 11.155, 2.142], [9.944, 6.563, 0.272], [0.124, 1.927, 9.786], [6.135, 10.687, 3.216], [3.186, 3.942, 6.439], [11.299, 3.768, 3.302], [0.931, 9.341, 10.704], [5.325, 8.157, 0.191], [1.896, 0.155, 9.839], [2.683, 4.911, 1.676], [6.403, 8.071, 6.574], [7.719, 6.462, 8.141], [7.827, 2.226, 6.082], [10.948, 4.075, 11.267], [2.906, 3.024, 4.105], [3.845, 7.503, 9.525], [4.669, 7.91, 4.901], [0.74, 3.387, 5.635], [8.601, 6.605, 5.698], [3.687, 9.566, 3.304], [8.93, 8.711, 7.064], [0.002, 8.45, 8.435], [6.35, 4.581, 9.551], [8.172, 0.781, 4.019], [2.114, 8.006, 4.48], [1.859, 6.618, 7.964], [0.905, 0.918, 7.593], [11.429, 6.093, 9.671], [1.14, 6.79, 2.453], [5.448, 2.218, 10.363], [3.446, 2.361, 1.69]], "P": [[10.225, 9.844, 2.756], [10.962, 3.452, 4.69], [0.64, 0.663, 8.993], [3.569, 8.135, 3.923]], "Si": [[10.122, 6.074, 5.713], [11.166, 9.417, 9.68], [6.525, 10.166, 8.82], [7.855, 7.464, 6.873], [8.512, 10.208, 6.582], [4.402, 4.37, 7.381], [9.551, 8.13, 0.404], [7.561, 5.632, 9.512], [2.561, 6.499, 1.738], [7.642, 10.755, 3.779], [0.412, 2.78, 11.167], [3.127, 3.656, 0.769], [2.977, 1.764, 3.132], [8.927, 1.283, 5.364], [6.216, 1.38, 9.226], [4.695, 10.721, 3.977], [5.006, 8.988, 6.499], [6.724, 2.489, 7.217], [5.072, 3.762, 10.078], [6.83, 8.079, 11.094], [0.299, 6.855, 8.293], [3.857, 8.167, 10.984], [0.677, 0.554, 1.776], [2.034, 10.479, 10.996], [2.208, 3.963, 5.189], [3.398, 7.128, 8.008], [10.322, 5.424, 10.642], [1.12, 6.72, 4.075]]}}, "structure_relaxed_by_dft": {"cubic_cell_side_angstrom": 11.495, "positions_angstrom": {"O": [[4.876, 10.35, 5.533], [1.954, 3.247, 11.219], [6.328, 11.408, 9.862], [9.902, 8.919, 10.501], [11.055, 11.012, 9.25], [7.999, 8.448, 0.686], [7.486, 2.302, 8.695], [8.689, 10.121, 2.678], [7.005, 8.941, 9.745], [10.258, 2.114, 4.976], [1.749, 11.153, 0.951], [4.424, 5.991, 7.498], [1.504, 1.076, 3.06], [2.803, 7.317, 0.378], [10.751, 9.49, 4.058], [7.674, 10.743, 7.831], [7.179, 6.574, 10.751], [5.251, 9.824, 7.961], [7.736, 9.968, 5.175], [4.394, 4.26, 11.465], [10.429, 8.772, 1.63], [4.025, 3.818, 8.864], [9.473, 0.004, 6.251], [11.126, 6.783, 4.645], [3.463, 9.759, 10.972], [10.846, 6.246, 7.162], [3.712, 7.119, 2.783], [1.965, 5.481, 4.65], [5.568, 1.379, 7.693], [9.011, 4.982, 9.836], [10.015, 4.493, 5.392], [5.867, 3.834, 6.875], [0.106, 1.76, 0.899], [4.032, 0.673, 3.685], [3.564, 8.385, 7.036], [10.866, 11.154, 2.15], [9.959, 6.569, 0.266], [0.116, 1.915, 9.805], [6.151, 10.706, 3.228], [3.186, 3.961, 6.448], [11.308, 3.749, 3.318], [0.94, 9.358, 10.711], [5.335, 8.167, 0.182], [1.892, 0.163, 9.861], [2.675, 4.929, 1.67], [6.413, 8.094, 6.579], [7.711, 6.458, 8.141], [7.82, 2.206, 6.092], [10.956, 4.072, 11.273], [2.904, 3.031, 4.114], [3.852, 7.514, 9.536], [4.666, 7.919, 4.916], [0.738, 3.401, 5.65], [8.612, 6.616, 5.707], [3.705, 9.577, 3.314], [8.946, 8.711, 7.084], [0.014, 8.455, 8.443], [6.357, 4.58, 9.576], [8.211, 0.77, 4.027], [2.123, 8.026, 4.484], [1.866, 6.62, 7.979], [0.931, 0.937, 7.612], [11.446, 6.1, 9.685], [1.141, 6.816, 2.459], [5.435, 2.218, 10.368], [3.433, 2.372, 1.697]], "P": [[10.234, 9.85, 2.748], [10.974, 3.457, 4.71], [0.649, 0.668, 9.004], [3.577, 8.148, 3.932]], "Si": [[10.136, 6.09, 5.726], [11.19, 9.428, 9.682], [6.53, 10.175, 8.826], [7.858, 7.471, 6.884], [8.532, 10.206, 6.583], [4.404, 4.383, 7.392], [9.566, 8.137, 0.396], [7.567, 5.635, 9.519], [2.561, 6.518, 1.74], [7.667, 10.763, 3.774], [0.405, 2.775, 11.18], [3.117, 3.666, 0.771], [2.976, 1.768, 3.141], [8.943, 1.278, 5.385], [6.21, 1.378, 9.237], [4.708, 10.742, 3.984], [5.008, 9.001, 6.51], [6.719, 2.483, 7.225], [5.069, 3.767, 10.094], [6.842, 8.09, 11.101], [0.305, 6.858, 8.305], [3.865, 8.183, 10.994], [0.68, 0.549, 1.784], [2.043, 10.497, 11.012], [2.209, 3.976, 5.197], [3.404, 7.14, 8.018], [10.335, 5.426, 10.651], [1.12, 6.742, 4.083]]}}, "run_times": ["melt and quench on the learned potential PET-MAD-S 1.6 (with VASP's single points, to correct its pressure), 5 runs (98 atoms): 4,792 to 5,296 s each on 4 vCPUs (AMD EPYC).", "r²SCAN+rVV10 relaxation in VASP, 6 runs (98 to 102 atoms): 264 to 710 s each on 16 vCPUs (AMD EPYC, Intel Xeon).", "r²SCAN response to a field in VASP, 4 runs (98 to 102 atoms): 665 to 1,193 s each on 16 vCPUs (AMD EPYC, Intel Xeon).", "r²SCAN response to a field in VASP (again, by damped steps, as the Born charges had missed their sum rule), 3 runs (98 to 102 atoms): 1,338 to 2,872 s each on 16 vCPUs (AMD EPYC, Intel Xeon).", "r²SCAN+rVV10 force constants in VASP, 4 runs (98 to 102 atoms): 394 to 978 s each on 16 vCPUs (AMD EPYC).", "r²SCAN+rVV10 elastic constants in VASP, 6 runs (98 to 102 atoms): 722 to 1,284 s each on 16 vCPUs (AMD EPYC, Intel Xeon).", "HSE06 levels in VASP, 4 runs (98 to 102 atoms): 132 to 171 s each on 16 vCPUs (AMD EPYC, Intel Xeon).", "r²SCAN optical spectrum in VASP, 4 runs (98 to 102 atoms): 427 to 1,085 s each on 16 vCPUs (AMD EPYC, Intel Xeon).", "melt and quench on the learned potential PET-MAD-S 1.6 (102 atoms): 7,778 s on 4 vCPUs (AMD EPYC)."]}